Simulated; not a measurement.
{"formula": "Na4Al3Ge3O12I", "space_group": "P-43n", "property": "electric field gradients and quadrupole couplings", "method": {"name": "r²SCAN", "program": "dft", "known_error": "In our tests on 74 crystals, 83 quadrupole couplings of various elements lay typically 10% from the measured ones, and within 25% four times in five, though small ones can be far off."}, "notes": ["The gradients are for atoms at rest. Vzz is the tensor's principal value of largest size. A coupling is the size of eQVzz/h, for the isotope's tabulated quadrupole moment Q (Stone, IAEA, INDC(NDS)-0833, 2021).", "Spin–orbit coupling is left out, which can move the gradients at and beside I. In our tests it moved some heavy elements' by next to nothing, and Bi's in Bi₂Se₃ by over half.", "The remaining notes are on the crystal's structure and ground state.", "The gap in r²SCAN is typically 20 to 30% too narrow, by our tests.", "With spin–orbit coupling a gap in r²SCAN is usually too narrow, so it needn't be nearer the real one than the gap without."], "caution": "The crystal's structure or ground state is in some doubt; see the notes after the results.", "values": {"sites": {"Na": {"Vzz_1e21_V_per_m2": 0.58, "asymmetry": 0.0, "isotope": "23Na", "quadrupole_coupling_size_MHz": 1.47, "highest_NQR_line_MHz": 0.735}, "Al": {"Vzz_1e21_V_per_m2": 0.018, "asymmetry": 0.0, "Vzz_axis": "along ⟨100⟩", "isotope": "27Al", "quadrupole_coupling_size_MHz": 0.065, "highest_NQR_line_MHz": 0.019}, "Ge": {"Vzz_1e21_V_per_m2": 0.67, "asymmetry": 0.0, "isotope": "73Ge", "quadrupole_coupling_size_MHz": 3.19, "highest_NQR_line_MHz": 0.532}, "O": {"Vzz_1e21_V_per_m2": 9.2, "asymmetry": 0.25, "isotope": "17O", "quadrupole_coupling_size_MHz": 5.7, "highest_NQR_line_MHz": 1.69}, "I": {"Vzz_1e21_V_per_m2": 0.0}}}, "structure": {"cell": {"a": 9.174}, "sites": [["Na", "8e", 0.193, 0.193, 0.193], ["Al", "6c", 0.25, 0.5, 0], ["Ge", "6d", 0.25, 0, 0.5], ["O", "24i", 0.0641, 0.3542, 0.6464], ["I", "2a", 0, 0, 0]], "relaxed_in": "r²SCAN", "starting_structure": "a measured one from the Crystallography Open Database"}, "ground_state": {"method": "r²SCAN", "program": "dft", "energy_above_hull_meV_per_atom": 0, "magnetic_order": "none"}, "notes_on_the_results": {"notes": ["Among the atoms of Al, Vzz lies along 3 different directions.", "By Löwdin's projections, Al's p orbital along the axis of Vzz holds 0.38 electrons, and the two across it 0.40 each on average. These counts move charge from anions to cations, so they compare only between sites with like neighbours, and to about 0.03 electron. In our tests an imbalance of under 0.2 electron followed the gradient poorly.", "The remaining notes are on the crystal's structure and ground state.", "The ground state's band edges weren't searched for again with spin–orbit coupling, so its gap with that may be too wide."]}, "run_times": {"this_property": ["r²SCAN single point with electric field gradients (46 atoms, 54 k-points): 20 s on 16 vCPUs (AMD EPYC).", "r²SCAN single point (46 atoms, 54 k-points): 24 s on 16 vCPUs (AMD EPYC).", "Together these used 12 vCPU-minutes."]}}